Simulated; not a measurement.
{"formula": "BaNi3P3", "space_group": "Pm-3n", "property": "orbital make-up of the electronic states", "method": {"name": "r²SCAN, with Löwdin's projections of the states", "program": "our DFT code", "known_error": "In our tests on 61 crystals, our DFT code and VASP agreed within 0.05 eV on a centre and 1 point on a share nine times in ten, but another choice of orbitals often changes a share by 10 to 60% of itself, and typically moves a centre by 0.1 eV, or by 0.3 for an early metal's d and 0.7 for a metal's p."}, "notes": ["Our DFT code projects the states on free atoms' orbitals, made orthogonal by Löwdin's method, and our own script averages over energy, so counts and shares are approximate.", "A shell's centre is the mean energy of the middle 80% of its filled states, over all its element's atoms, and its marks are the means around their 10% and 90% points. Its count includes its share of the bonds, so a formally empty shell has one too.", "Energies are from the Fermi level, and states are counted down to −12 eV, or −17 for Ba 5p and P 3p. A shell may have gaps between its marks, so its centre is a mean and needn't be a level. Weight in a distant band can pull a mark far out, and the centre too.", "Densities of states are of both spins, and are converged to about 5%, except beside narrow peaks and in dips. Those at the Fermi level are averaged over about 0.1 eV, so beside a steep edge they take in its tail.", "The rest of the states lies in shells that aren't named, such as most elements' outer s, or in no orbital, as between the atoms. Most metals' empty p shells aren't projected on, so their neighbours' counts and shares take in part of that weight.", "The empty d shell of Ba is projected on for the shares, and not for the counts.", "The d shell of Ba is wide enough to take in part of the neighbours' states, so its weight at the Fermi level can be too high.", "These states are calculated without spin–orbit coupling, which would split Ba 5p."], "structure": {"cell": {"a": 6.238}, "sites": [["Ba", "2a", 0, 0, 0], ["Ni", "6c", 0.25, 0, 0.5], ["P", "6d", 0.25, 0.5, 0]], "relaxed_in": "r²SCAN", "starting_structure": "a calculated one from the Alexandria database"}, "values": {"filled_shells": {"Ba 5p": {"electrons_per_atom": 6.0, "centre_eV": -12.96, "lower_mark_eV": -13.4, "upper_mark_eV": -11.3}, "Ni 3d": {"electrons_per_atom": 8.8, "centre_eV": -2.36, "lower_mark_eV": -4.1, "upper_mark_eV": -0.9}, "P 3p": {"electrons_per_atom": 4.0, "centre_eV": -3.7, "lower_mark_eV": -5.8, "upper_mark_eV": -0.6}}, "states_at_the_fermi_level_per_eV_per_atom": 0.68, "mean_states_per_eV_per_atom_in_ranges_from_the_fermi_level": {"−1.5 to 0 eV": 0.79, "−0.3 to 0 eV": 0.87, "0 to 0.3 eV": 0.5, "0 to 1.5 eV": 0.44}, "shares_at_the_fermi_level_percent": {"Ni 3d": 48, "P 3p": 35, "Ba 5d": 6, "the rest": 12}, "states_at_the_fermi_level_per_eV_per_atom_of_its_element": {"Ba 5d": 0.27, "Ni 3d": 0.76, "P 3p": 0.55}}, "ground_state": {"method": "r²SCAN", "program": "our DFT code", "energy_above_hull_meV_per_atom": 82, "magnetic_order": "none"}, "notes_on_the_results": {"notes": ["Within 1.5 eV of the Fermi level the density of states, per eV and atom and averaged over about 0.1 eV, is highest (0.96) at the lower end of that range. Within 1.5 eV of the Fermi level it is lowest (0.35) at +1.00 eV."]}, "run_times": {"this_property": ["Our DFT code, r²SCAN single point with density of states, 2 runs (14 atoms, 6×6×6 k-mesh, 11×11×11 k-mesh for the density of states): 20 to 22 s each on 16 vCPUs (Intel Xeon).", "Of these, the runs added for the analysis of the shells (methods run: r²SCAN) used 5.3 vCPU-minutes.", "Of these, the runs added for the analysis of the Fermi level (methods run: r²SCAN) used 5.9 vCPU-minutes.", "A calculation may also rest on runs that weren't added for it."]}}